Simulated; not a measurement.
{"formula": "Ca2BeSi2O7", "space_group": "P-42_1m", "property": "shifts of the vibrations at Γ with pressure", "method": {"name": "harmonic modes at Γ, from force constants by perturbation theory in r²SCAN, in cells with 2% less and more volume, with the shape and atoms relaxed", "program": "The DFT code, with our own scripts for the modes and their slopes", "known_error": "In our tests on 14 insulators without moments, half of 62 measured slopes, all under 10 cm⁻¹ per GPa, were met within 0.4, and nine in ten within 1.1."}, "notes": ["A Grüneisen parameter is −d ln ν/d ln V, and a slope is that times the frequency over the bulk modulus, both at zero pressure and 0 K.", "In our tests, two codes' Grüneisen parameters differed by up to 0.15 for lines above 170 cm⁻¹, and mostly by up to 0.4 for those from 90 to 150, and none under 90 was compared. For a line near 90 cm⁻¹ that pressure softens fast, they were −5.9 and −4.4.", "Polar modes are taken at their transverse frequencies.", "The remaining notes are on the crystal's structure and ground state.", "The gap in r²SCAN is typically 20 to 30% too narrow, by our tests."], "structure": {"cell": {"a": 7.411, "c": 4.984}, "sites": [["Ca", "4e", 0.164, 0.664, 0.4872], ["Be", "2a", 0, 0, 0], ["Si", "4e", 0.3526, 0.8526, 0.0397], ["O", "2c", 0, 0.5, 0.8338], ["O", "4e", 0.3598, 0.8598, 0.7185], ["O", "8f", 0.0863, 0.1647, 0.8185]], "relaxed_in": "r²SCAN", "starting_structure": "a measured one from the Crystallography Open Database"}, "values": {"highest_mode_slope_cm-1_per_GPa": 4.3, "highest_mode_gruneisen_parameter": 0.5, "least_gruneisen_parameter_of_modes_from_50_cm-1": 0.19, "modes": [{"frequency_cm-1": 93, "symmetry": "B1", "allowed_in": "Raman", "gruneisen_parameter": 3.9, "slope_cm-1_per_GPa": 3.1, "kinetic_energy_and_motion": "Ca 94%"}, {"frequency_cm-1": 106, "symmetry": "E", "allowed_in": "Raman and infrared", "gruneisen_parameter": 1.5, "slope_cm-1_per_GPa": 1.4, "kinetic_energy_and_motion": "O 67%, Ca 25%"}, {"frequency_cm-1": 122, "symmetry": "A2", "allowed_in": "neither Raman nor infrared", "gruneisen_parameter": 3.0, "slope_cm-1_per_GPa": 3.2, "kinetic_energy_and_motion": "Ca 55%, O 44%"}, {"frequency_cm-1": 155, "symmetry": "E", "allowed_in": "Raman and infrared", "gruneisen_parameter": 2.0, "slope_cm-1_per_GPa": 2.6, "kinetic_energy_and_motion": "Ca 66%, O 23%"}, {"frequency_cm-1": 192, "symmetry": "A1", "allowed_in": "Raman", "gruneisen_parameter": 1.63, "slope_cm-1_per_GPa": 2.7, "kinetic_energy_and_motion": "Ca 76%, O 19%"}, {"frequency_cm-1": 203, "symmetry": "E", "allowed_in": "Raman and infrared", "gruneisen_parameter": 1.62, "slope_cm-1_per_GPa": 2.8, "kinetic_energy_and_motion": "O 41%, Ca 32%, Si 27%"}, {"frequency_cm-1": 210, "symmetry": "B1", "allowed_in": "Raman", "gruneisen_parameter": 1.08, "slope_cm-1_per_GPa": 1.9, "kinetic_energy_and_motion": "O 80%"}, {"frequency_cm-1": 217, "symmetry": "E", "allowed_in": "Raman and infrared", "gruneisen_parameter": 1.13, "slope_cm-1_per_GPa": 2.1, "kinetic_energy_and_motion": "Ca 45%, O 37%, Si 16%"}, {"frequency_cm-1": 220, "symmetry": "A1", "allowed_in": "Raman", "gruneisen_parameter": 1.19, "slope_cm-1_per_GPa": 2.2, "kinetic_energy_and_motion": "Ca 51%, O 34%, Si 15%"}, {"frequency_cm-1": 227, "symmetry": "A2", "allowed_in": "neither Raman nor infrared", "gruneisen_parameter": 0.38, "slope_cm-1_per_GPa": 0.7, "kinetic_energy_and_motion": "O 42%, Ca 41%, Si 16%"}, {"frequency_cm-1": 247, "symmetry": "E", "allowed_in": "Raman and infrared", "gruneisen_parameter": 1.02, "slope_cm-1_per_GPa": 2.1, "kinetic_energy_and_motion": "O 58%, Ca 30%"}, {"frequency_cm-1": 250, "symmetry": "A1", "allowed_in": "Raman", "gruneisen_parameter": 1.64, "slope_cm-1_per_GPa": 3.5, "kinetic_energy_and_motion": "Ca 42%, O 36%, Si 22%"}, {"frequency_cm-1": 252, "symmetry": "B2", "allowed_in": "Raman and infrared", "gruneisen_parameter": 1.58, "slope_cm-1_per_GPa": 3.4, "kinetic_energy_and_motion": "Ca 52%, O 43%"}, {"frequency_cm-1": 283, "symmetry": "E", "allowed_in": "Raman and infrared", "gruneisen_parameter": 2.14, "slope_cm-1_per_GPa": 5.2, "kinetic_energy_and_motion": "Ca 62%, O 30%"}, {"frequency_cm-1": 298, "symmetry": "A2", "allowed_in": "neither Raman nor infrared", "gruneisen_parameter": 1.0, "slope_cm-1_per_GPa": 2.5, "kinetic_energy_and_motion": "O 93%"}, {"frequency_cm-1": 298, "symmetry": "B2", "allowed_in": "Raman and infrared", "gruneisen_parameter": 1.79, "slope_cm-1_per_GPa": 4.5, "kinetic_energy_and_motion": "Ca 73%, O 24%"}, {"frequency_cm-1": 299, "symmetry": "B1", "allowed_in": "Raman", "gruneisen_parameter": 0.8, "slope_cm-1_per_GPa": 2.0, "kinetic_energy_and_motion": "O 70%, Be 15%"}, {"frequency_cm-1": 312, "symmetry": "A1", "allowed_in": "Raman", "gruneisen_parameter": 0.76, "slope_cm-1_per_GPa": 2.0, "kinetic_energy_and_motion": "O 83%"}, {"frequency_cm-1": 321, "symmetry": "E", "allowed_in": "Raman and infrared", "gruneisen_parameter": 0.77, "slope_cm-1_per_GPa": 2.1, "kinetic_energy_and_motion": "O 96%"}, {"frequency_cm-1": 324, "symmetry": "B2", "allowed_in": "Raman and infrared", "gruneisen_parameter": 1.34, "slope_cm-1_per_GPa": 3.7, "kinetic_energy_and_motion": "O 65%, Ca 22%"}, {"frequency_cm-1": 327, "symmetry": "A1", "allowed_in": "Raman", "gruneisen_parameter": 1.88, "slope_cm-1_per_GPa": 5.2, "kinetic_energy_and_motion": "O 74%, Ca 20%"}, {"frequency_cm-1": 329, "symmetry": "B1", "allowed_in": "Raman", "gruneisen_parameter": 0.74, "slope_cm-1_per_GPa": 2.1, "kinetic_energy_and_motion": "O 94%"}, {"frequency_cm-1": 343, "symmetry": "E", "allowed_in": "Raman and infrared", "gruneisen_parameter": 1.29, "slope_cm-1_per_GPa": 3.8, "kinetic_energy_and_motion": "O 76%, Si 16%"}, {"frequency_cm-1": 401, "symmetry": "B2", "allowed_in": "Raman and infrared", "gruneisen_parameter": 0.73, "slope_cm-1_per_GPa": 2.5, "kinetic_energy_and_motion": "O 54%, Si 25%, Ca 15%"}, {"frequency_cm-1": 414, "symmetry": "B2", "allowed_in": "Raman and infrared", "gruneisen_parameter": 0.56, "slope_cm-1_per_GPa": 2.0, "kinetic_energy_and_motion": "O 77%, Be 16%"}, {"frequency_cm-1": 424, "symmetry": "E", "allowed_in": "Raman and infrared", "gruneisen_parameter": 0.6, "slope_cm-1_per_GPa": 2.2, "kinetic_energy_and_motion": "O 74%"}, {"frequency_cm-1": 452, "symmetry": "A2", "allowed_in": "neither Raman nor infrared", "gruneisen_parameter": 0.36, "slope_cm-1_per_GPa": 1.4, "kinetic_energy_and_motion": "O 63%, Si 34%"}, {"frequency_cm-1": 456, "symmetry": "E", "allowed_in": "Raman and infrared", "gruneisen_parameter": 0.34, "slope_cm-1_per_GPa": 1.3, "kinetic_energy_and_motion": "O 71%, Si 25%"}, {"frequency_cm-1": 463, "symmetry": "B1", "allowed_in": "Raman", "gruneisen_parameter": 0.19, "slope_cm-1_per_GPa": 0.8, "kinetic_energy_and_motion": "O 68%, Si 32%"}, {"frequency_cm-1": 502, "symmetry": "E", "allowed_in": "Raman and infrared", "gruneisen_parameter": 0.84, "slope_cm-1_per_GPa": 3.6, "kinetic_energy_and_motion": "O 85%"}, {"frequency_cm-1": 503, "symmetry": "A1", "allowed_in": "Raman", "gruneisen_parameter": 0.7, "slope_cm-1_per_GPa": 3.0, "kinetic_energy_and_motion": "O 92%"}, {"frequency_cm-1": 533, "symmetry": "A2", "allowed_in": "neither Raman nor infrared", "gruneisen_parameter": 1.07, "slope_cm-1_per_GPa": 4.8, "kinetic_energy_and_motion": "O 98%"}, {"frequency_cm-1": 559, "symmetry": "B2", "allowed_in": "Raman and infrared", "gruneisen_parameter": 0.6, "slope_cm-1_per_GPa": 2.8, "kinetic_energy_and_motion": "O 77%"}, {"frequency_cm-1": 561, "symmetry": "E", "allowed_in": "Raman and infrared", "gruneisen_parameter": 0.46, "slope_cm-1_per_GPa": 2.2, "kinetic_energy_and_motion": "O 79%"}, {"frequency_cm-1": 625, "symmetry": "A1", "allowed_in": "Raman", "gruneisen_parameter": 0.7, "slope_cm-1_per_GPa": 3.7, "kinetic_energy_and_motion": "O 66%, Si 34%"}, {"frequency_cm-1": 665, "symmetry": "A1", "allowed_in": "Raman", "gruneisen_parameter": 0.64, "slope_cm-1_per_GPa": 3.6, "kinetic_energy_and_motion": "O 58%, Si 41%"}, {"frequency_cm-1": 668, "symmetry": "B1", "allowed_in": "Raman", "gruneisen_parameter": 1.5, "slope_cm-1_per_GPa": 8.5, "kinetic_energy_and_motion": "Be 79%, O 21%; stretches Be–O"}, {"frequency_cm-1": 686, "symmetry": "B2", "allowed_in": "Raman and infrared", "gruneisen_parameter": 0.62, "slope_cm-1_per_GPa": 3.6, "kinetic_energy_and_motion": "O 51%, Si 49%"}, {"frequency_cm-1": 715, "symmetry": "E", "allowed_in": "Raman and infrared", "gruneisen_parameter": 1.27, "slope_cm-1_per_GPa": 7.7, "kinetic_energy_and_motion": "Be 73%, O 22%; stretches Be–O"}, {"frequency_cm-1": 738, "symmetry": "B2", "allowed_in": "Raman and infrared", "gruneisen_parameter": 1.13, "slope_cm-1_per_GPa": 7.1, "kinetic_energy_and_motion": "Be 55%, O 39%; stretches Be–O"}, {"frequency_cm-1": 744, "symmetry": "E", "allowed_in": "Raman and infrared", "gruneisen_parameter": 1.15, "slope_cm-1_per_GPa": 7.3, "kinetic_energy_and_motion": "Be 65%, O 31%; stretches Be–O"}, {"frequency_cm-1": 847, "symmetry": "E", "allowed_in": "Raman and infrared", "gruneisen_parameter": 0.73, "slope_cm-1_per_GPa": 5.3, "kinetic_energy_and_motion": "O 79%; stretches Si–O"}, {"frequency_cm-1": 911, "symmetry": "A1", "allowed_in": "Raman", "gruneisen_parameter": 0.49, "slope_cm-1_per_GPa": 3.8, "kinetic_energy_and_motion": "O 80%, Si 20%; stretches Si–O"}, {"frequency_cm-1": 913, "symmetry": "B2", "allowed_in": "Raman and infrared", "gruneisen_parameter": 0.55, "slope_cm-1_per_GPa": 4.3, "kinetic_energy_and_motion": "O 76%, Si 21%; stretches Si–O"}, {"frequency_cm-1": 921, "symmetry": "E", "allowed_in": "Raman and infrared", "gruneisen_parameter": 0.49, "slope_cm-1_per_GPa": 3.9, "kinetic_energy_and_motion": "O 54%, Si 45%; stretches Si–O"}, {"frequency_cm-1": 929, "symmetry": "B1", "allowed_in": "Raman", "gruneisen_parameter": 0.55, "slope_cm-1_per_GPa": 4.3, "kinetic_energy_and_motion": "O 62%, Si 37%; stretches Si–O"}, {"frequency_cm-1": 974, "symmetry": "E", "allowed_in": "Raman and infrared", "gruneisen_parameter": 0.64, "slope_cm-1_per_GPa": 5.3, "kinetic_energy_and_motion": "O 59%, Si 39%; stretches Si–O"}, {"frequency_cm-1": 1005, "symmetry": "A1", "allowed_in": "Raman", "gruneisen_parameter": 0.61, "slope_cm-1_per_GPa": 5.2, "kinetic_energy_and_motion": "O 57%, Si 43%; stretches Si–O"}, {"frequency_cm-1": 1008, "symmetry": "B2", "allowed_in": "Raman and infrared", "gruneisen_parameter": 0.58, "slope_cm-1_per_GPa": 5.0, "kinetic_energy_and_motion": "O 51%, Si 48%; stretches Si–O"}, {"frequency_cm-1": 1011, "symmetry": "E", "allowed_in": "Raman and infrared", "gruneisen_parameter": 0.83, "slope_cm-1_per_GPa": 7.1, "kinetic_energy_and_motion": "O 75%, Si 19%; stretches Si–O"}, {"frequency_cm-1": 1016, "symmetry": "A2", "allowed_in": "neither Raman nor infrared", "gruneisen_parameter": 0.5, "slope_cm-1_per_GPa": 4.3, "kinetic_energy_and_motion": "O 60%, Si 40%; stretches Si–O"}], "bulk_modulus_GPa": 118, "percent_change_of_axes_for_1_percent_of_volume": {"a": 0.31, "c": 0.38}}, "ground_state": {"method": "r²SCAN", "program": "dft", "energy_above_hull_meV_per_atom": 0, "magnetic_order": "none"}, "notes_on_the_results": {"notes": ["A separate calculation of its harmonic spectrum, by frozen waves, found no imaginary mode at its own wavevectors."]}, "run_times": {"this_property": ["r²SCAN relaxation in a fixed cell, 5 runs (24 atoms, 144 k-points): from 12 s (2 steps) to 33 s (5 steps) on 16 vCPUs (AMD EPYC), summing to 1.7 min.", "r²SCAN DFPT Γ-point phonons with their ground state, 3 runs (24 atoms, 45 k-points): 40 to 76 s each on 16 vCPUs (Intel Xeon), summing to 2.8 min.", "Together these used 72 vCPU-minutes."]}}